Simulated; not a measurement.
{"material": "amorphous W₈₀N₂₀", "nominal_atomic_percent": {"N": 20, "W": 80}, "how_its_cells_were_made": "The learned potential PET-MAD-S 1.6 cooled 6 melts of about 100 atoms (starting temperature 4400 to 4500 K) at 98 to 860 K/ps, with its pressure corrected to DFT's, to 45% of their starting temperature, and then to 300 K in a few ps. VASP, in r²SCAN at one k-point, without spin, then relaxed each glass's atoms and volume at 0 K. Springs keep nitrogen atoms from pairing while a cell is hot, so a real melt might lose that nitrogen as gas. So fast a quench leaves more disorder than a real glass has, and the composition may really crystallise or unmix.", "cell": "Number 6 of 6. One cell's values scatter about the glass's.", "atoms_in_the_cell": {"N": 20, "W": 80}, "structure": {"method": "A learned potential's quench, relaxed in r²SCAN by VASP.", "cubic_cell_side_angstrom": 11.345, "positions_angstrom": {"N": [[3.21, 0.1, 7.84], [3.43, 5.45, 4.91], [11.25, 4.78, 4.69], [6.23, 10.55, 8.31], [2.8, 3.19, 3.8], [8.1, 1.77, 0.4], [5.98, 6.97, 0.46], [7.29, 6.89, 9.41], [9.4, 5.14, 9.0], [5.9, 5.65, 5.8], [2.7, 5.56, 2.34], [0.61, 9.89, 5.71], [0.27, 0.14, 7.7], [8.16, 4.28, 5.47], [0.65, 5.17, 8.94], [10.19, 2.0, 2.1], [6.92, 6.51, 3.4], [2.3, 6.51, 7.45], [2.95, 9.43, 9.72], [0.13, 7.93, 0.28]], "W": [[7.62, 5.79, 1.58], [6.07, 8.37, 8.47], [5.02, 3.7, 8.26], [1.79, 2.13, 10.64], [2.05, 1.49, 4.52], [9.7, 7.44, 1.03], [11.17, 0.6, 5.67], [7.24, 9.92, 3.83], [9.08, 9.94, 1.82], [1.46, 5.78, 5.71], [6.55, 2.4, 10.54], [4.46, 11.09, 3.2], [8.24, 10.07, 8.68], [1.51, 5.05, 10.67], [6.31, 7.49, 5.11], [8.72, 7.57, 3.59], [0.22, 3.3, 1.07], [3.71, 9.51, 7.76], [5.89, 11.09, 10.15], [4.16, 6.51, 6.54], [2.73, 3.67, 1.81], [1.9, 7.95, 10.67], [4.24, 9.03, 4.9], [0.1, 0.21, 11.25], [3.23, 10.76, 11.26], [1.04, 6.39, 1.5], [0.27, 3.39, 6.21], [10.5, 9.18, 10.24], [4.26, 1.02, 6.25], [11.25, 0.48, 2.79], [10.75, 9.47, 7.33], [3.36, 3.64, 5.75], [1.92, 8.41, 6.38], [8.64, 11.15, 6.16], [8.43, 11.2, 11.0], [10.19, 9.69, 4.46], [6.65, 1.25, 7.79], [8.71, 3.33, 1.61], [0.49, 9.48, 1.6], [5.37, 5.17, 3.69], [1.33, 10.6, 9.21], [10.62, 2.93, 3.89], [9.79, 2.23, 10.66], [4.04, 6.15, 0.87], [1.81, 1.58, 7.42], [3.15, 8.97, 1.87], [6.12, 10.13, 6.34], [2.26, 0.68, 1.9], [1.79, 10.15, 4.12], [3.66, 6.34, 9.18], [9.15, 5.18, 6.92], [10.78, 3.61, 8.67], [4.46, 1.59, 0.76], [9.52, 5.12, 11.08], [6.64, 5.9, 7.73], [6.0, 10.12, 1.19], [10.34, 5.49, 3.0], [6.15, 3.53, 6.02], [8.88, 0.87, 3.7], [5.78, 3.83, 1.5], [6.89, 1.09, 1.92], [7.91, 3.57, 8.7], [10.5, 7.03, 5.84], [0.48, 7.76, 3.6], [3.96, 3.89, 10.62], [6.6, 1.05, 4.89], [0.69, 7.16, 8.51], [4.68, 2.37, 3.55], [3.97, 1.39, 9.28], [8.35, 8.39, 6.34], [2.29, 3.96, 8.24], [7.52, 3.43, 3.82], [5.62, 7.92, 2.4], [6.31, 5.3, 10.46], [4.64, 8.4, 10.76], [7.48, 8.25, 11.01], [9.89, 0.81, 8.49], [8.95, 2.49, 6.28], [9.23, 7.35, 8.72], [3.03, 7.01, 3.7]]}}, "density": {"method": "The volume that VASP's r²SCAN gave after the learned potential's quench.", "known_error": "Against 31 measured amorphous metals it was 3% high on average, and its root-mean-square error in a change was 9%.", "g_per_cm3": 17.0}, "resistivity": {"method": "Calculated by the Kubo–Greenwood formula, in r²SCAN without spin, by our plane-wave PAW DFT code, at 500 eV on a shifted 3×3×3 mesh. The formula's delta function is broadened to a half-width of 0.1 eV at 1/e of its height. The conductivity is averaged over the axes. The structure is VASP's relaxed one, with no thermal motion, so the temperature enters only by the Fermi function. Spin–orbit coupling, localisation beyond the cell, and a real sample's impurities, voids and surfaces are left out.", "known_error": "It narrowly missed our bar on 93 measured amorphous metals with under 40% of Mn, Fe and Co. It was about 10% low on average, and the root-mean-square error of the logarithm was 26% (32% among films), against 53% for one constant. By a split made afterwards, the 71 that are based on transition metals give 21% against 28%, with 83% of clearly different pairs in the right order, where our bar is 85%. All ten that measure over 300 µΩ cm came out at 0.4 to 0.7 of that. Only one of the 93 held nitrogen, and none was a boride or phosphide of an early transition metal.", "at_300_k_microohm_cm": 169.0, "at_other_broadenings_microohm_cm": {"0.05 eV": 167.0, "0.2 eV": 166.0, "0.4 eV": 157.0}, "notes_on_the_results": {"cautions": ["Among the checked alloys that were calculated at 100 to 200 µΩ cm, one constant did as well as this method (22%), so a small difference from another such alloy may not be real."]}}, "density_of_states": {"method": "Our sums over the same levels, in r²SCAN without spin, by our plane-wave PAW DFT code, each broadened by exp(−x²/s²) with s = 0.15 eV, and counting both spins.", "known_error": "It wasn't checked against measurements. A measured Sommerfeld coefficient is larger than the bare one, by the electrons' coupling to vibrations and spins.", "at_the_fermi_level_per_ev_and_atom": 0.51}, "run_times": ["r²SCAN ground state and Kubo–Greenwood sums in our DFT code (100 atoms): 231 s on 16 vCPUs (AMD EPYC)."]}